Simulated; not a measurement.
{"formula": "Cu2PdTe2Se", "space_group": "C2/m", "property": "orbital make-up of the electronic states", "method": {"name": "r²SCAN, with Löwdin's projections of the states", "program": "our DFT code", "known_error": "In our tests on 61 crystals, our DFT code and VASP agreed within 0.05 eV on a centre and 1 point on a share nine times in ten, but another choice of orbitals often changes a share by 10 to 60% of itself, and typically moves a centre by 0.1 eV, or by 0.3 for an early metal's d and 0.7 for a metal's p."}, "notes": ["Our DFT code projects the states on free atoms' orbitals, made orthogonal by Löwdin's method, and our own script averages over energy, so counts and shares are approximate.", "A shell's centre is the mean energy of the middle 80% of its filled states, over all its element's atoms, and its marks are the means around their 10% and 90% points. Its count includes its share of the bonds, so a formally empty shell has one too.", "Energies are from the Fermi level, and states are counted down to −12 eV, or −17 for Te 5s, Te 5p and Se 4p. A shell may have gaps between its marks, so its centre is a mean and needn't be a level. Weight in a distant band can pull a mark far out, and the centre too.", "Densities of states are of both spins, and are converged to about 5%, except beside narrow peaks and in dips. Those at the Fermi level are averaged over about 0.1 eV, so beside a steep edge they take in its tail.", "The rest of the states lies in shells that aren't named, such as most elements' outer s, or in no orbital, as between the atoms. Most metals' empty p shells aren't projected on, so their neighbours' counts and shares take in part of that weight.", "These states are calculated without spin–orbit coupling, which would split Se 4p and Te 5p."], "caution": "The crystal's structure or ground state is in some doubt; see the notes after the results.", "structure": {"cell": {"a": 18.539, "b": 3.802, "c": 7.953, "beta": 99.46}, "sites": [["Cu", "4i", 0.0313, 0, 0.1616], ["Cu", "4i", 0.2968, 0, 0.5551], ["Pd", "4i", 0.3465, 0, 0.8827], ["Te", "4i", 0.2481, 0, 0.2394], ["Te", "4i", 0.4407, 0, 0.617], ["Se", "4i", 0.0991, 0, 0.9286]], "relaxed_in": "r²SCAN", "starting_structure": "a calculated one from the Open Quantum Materials Database"}, "values": {"filled_shells": {"Cu 3d": {"electrons_per_atom": 9.7, "centre_eV": -2.76, "lower_mark_eV": -4.0, "upper_mark_eV": -1.5}, "Pd 4d": {"electrons_per_atom": 9.1, "centre_eV": -3.24, "lower_mark_eV": -5.1, "upper_mark_eV": -1.4}, "Te 5s": {"electrons_per_atom": 1.9, "centre_eV": -11.58, "lower_mark_eV": -12.4, "upper_mark_eV": -6.4}, "Te 5p": {"electrons_per_atom": 4.3, "centre_eV": -3.22, "lower_mark_eV": -5.6, "upper_mark_eV": -0.6}, "Se 4p": {"electrons_per_atom": 4.6, "centre_eV": -3.28, "lower_mark_eV": -5.5, "upper_mark_eV": -0.5}}, "states_at_the_fermi_level_per_eV_per_atom": 0.28, "mean_states_per_eV_per_atom_in_ranges_from_the_fermi_level": {"−1.5 to 0 eV": 0.71, "−0.3 to 0 eV": 0.53, "0 to 0.3 eV": 0.27, "0 to 1.5 eV": 0.42}, "shares_at_the_fermi_level_percent": {"Te 5p": 42, "Cu 3d": 21, "Se 4p": 19, "Pd 4d": 13, "Te 5s": 1, "the rest": 5}, "states_at_the_fermi_level_per_eV_per_atom_of_its_element": {"Cu 3d": 0.17, "Pd 4d": 0.21, "Te 5s": 0.009, "Te 5p": 0.36, "Se 4p": 0.33}}, "ground_state": {"method": "r²SCAN", "program": "our DFT code", "energy_above_hull_meV_per_atom": 83, "magnetic_order": "none"}, "notes_on_the_results": {"notes": ["Within 1.5 eV of the Fermi level the density of states, per eV and atom and averaged over about 0.1 eV, is highest (0.81) at −0.75 eV. Within 1.5 eV of the Fermi level it is lowest (0.100) at the upper end of that range.", "The remaining notes are on the crystal's structure and ground state.", "The crystal's relaxation moved far from the starting structure."]}, "run_times": {"this_property": ["Our DFT code, r²SCAN single point with density of states (12 atoms, 500 k-points, 2,916-point k-mesh for the density of states): 2.9 min on 16 vCPUs (Intel Xeon)."]}}